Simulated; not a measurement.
{"formula": "BaPd(SO4)2", "space_group": "C2/m", "property": "point defect", "of": {"defect": "Pd vacancy"}, "method": {"name": "HSE06 supercell at one k-point, with the atoms held where r²SCAN left them after a search in PBEsol, and corrected for its size", "program": "VASP 6.6.1, with our DFT code for the band gap and the permittivities, and pydefect 0.10.1 for the correction", "known_error": "This sort of defect wasn't checked systematically, but donors' levels deeper than 0.1 eV were 0.3 eV from measured ones on average, and anion vacancies' 0.5 eV; it binds localised holes less deeply than our study in r²SCAN, by up to 2 eV in the widest gaps."}, "notes": ["Charges from +2 to −2 were calculated, in a supercell of 48 atoms whose images lie 9.6 Å apart. There, at one mean-value k-point, away from Γ, VASP relaxed 21 defect structures with PBEsol, and then, with r²SCAN, the best at each charge that the defect held. A relaxation stops, often at its first step in the second functional, once it is predicted to gain under 4 meV more in the first or 8 meV in the second, and that gain is counted. One that runs out of steps may have up to 50 meV left. The size correction (after Kumagai and Oba) uses a static permittivity of 4.9 to 8.3 by axis.", "The remaining notes are on the crystal's structure and ground state.", "In our tests on compounds of Rh, Ir, Pd, Pt or Au with oxygen or a halogen, the gap in r²SCAN was typically 30 to 50% narrower than HSE06's, which may itself be too wide."], "caution": "Some of these results are doubtful; see the notes after them.", "values": {"host_band_gap_eV": 3.33, "stable_charges": [0, -1, -2], "transition_levels": [{"charges": "0/-1", "above_valence_band_eV": 0.76, "below_conduction_band_eV": 2.56}, {"charges": "-1/-2", "above_valence_band_eV": 1.83, "below_conduction_band_eV": 1.49}]}, "structure": {"cell": {"a": 10.408, "b": 5.069, "c": 8.14, "beta": 118.7}, "sites": [["Ba", "2a", 0, 0, 0], ["Pd", "2c", 0, 0, 0.5], ["S", "4i", 0.406, 0, 0.232], ["O", "4i", 0.285, 0, 0.2724], ["O", "4i", 0.3637, 0, 0.0317], ["O", "8j", 0.0027, 0.2606, 0.314]], "relaxed_in": "r²SCAN", "starting_structure": "a calculated one from the Alexandria database"}, "ground_state": {"method": "r²SCAN", "program": "our DFT code", "energy_above_hull_meV_per_atom": 25, "magnetic_order": "none"}, "notes_on_the_results": {"notes": ["VASP then ran HSE06 on two of the defect's structures and on the perfect cell, with the atoms held. Those are the states that were stable in r²SCAN or might become so. The valence-band top is the perfect cell's highest level, moved by r²SCAN's step from its k-point to the true top, and the gap of 3.3 eV is HSE06's by our DFT code.", "A hybrid can put a charge's structures and spins in another order than r²SCAN does, and tends to favour bonds between anions. So any other one that r²SCAN had relaxed was to be repeated too, if by r²SCAN's differences of energy it would come within 0.2 eV of being stable in HSE06, within 0.5 eV at a charge that HSE06 hadn't yet run, or within 0.8 eV where it has more such bonds than r²SCAN's choice. That added one run, at a charge of 0. By that, the charge of 0 comes out stable too.", "As the Fermi level rises through the gap, the defect's charge goes from 0 to −1, then −2. (0/−1) lies 0.76 eV above the valence-band top and 2.56 eV below the conduction-band bottom. (−1/−2) lies 1.83 eV above the valence-band top and 1.49 eV below the conduction-band bottom. No positive state was found to be stable in the gap.", "Counting from the valence-band top, the study from r²SCAN's energies, in the same gap, has (0/−1) not settled; (−1/−2) at 2.71 eV. That study's energy at a charge of −1 isn't plain r²SCAN's, whose self-interaction tends to spread a carrier. The trapped hole's energy is taken from its orbital, as calculated in the same structure without that carrier.", "At a charge of −2, its 4 nearest O (at first 2.02 Å away) move about 0.2 Å outwards. At a charge of −1, with one unpaired electron and 57% of the atoms' spin on one Pd, its 4 nearest O (at first 2.02 Å away) move about 0.1 Å outwards. At a charge of 0, its 4 nearest O (at first 2.02 Å away) move by up to 0.3 Å inwards, and two O have formed a bond of 1.47 Å.", "At a charge of 0, HSE06 leaves a force of 0.8 eV/Å, net of any in the perfect cell, on an atom, so that state might gain up to some tenths of an eV by relaxing. With self-interaction taken out, the study in r²SCAN traps a hole 2.71 eV from the valence-band top, at a charge of −1. Methods can differ by half an eV or more on such a carrier, even on one structure.", "At a charge of +2 at least one starting structure didn't settle, or rearranged the whole cell, and is left out. At a charge of 0 or above, the vacancy's holes can bond the anions around it in many ways. So further starting structures brought those anions together, or moved one towards the empty site. The most promising new structures, if any, were also relaxed in r²SCAN, and count where it finds them clearly lower. A still lower one isn't ruled out.", "In the study in r²SCAN, the last electron at a charge of −2 is bound hardly more deeply, if at all, than one that traps itself in the perfect crystal, which gains 0.86 eV with its self-interaction avoided. So it may belong or pass to the host, and that charge may not be stable. In such a compound of Pd, HSE06's gap may be too wide as well as too narrow, and the levels' depths err with it."]}, "run_times": {"this_property": ["Our DFT code, r²SCAN single point (12 atoms, 60 k-points): 12 s on 4 vCPUs (Intel Xeon).", "Our DFT code, HSE06 single point with band energies (12 atoms, 60 k-points, bands at 2 k-points): 52 s on 16 vCPUs (Intel Xeon).", "Our DFT code, r²SCAN single point with band energies (12 atoms, 100 k-points, bands at 4 k-points): 12 s on 4 vCPUs (Intel Xeon).", "Our DFT code, r²SCAN DFPT Γ-point phonons, permittivity and Born charges with their ground state (12 atoms, 100 k-points, further k-points of its own for the field's response): 56 s on 16 vCPUs (Intel Xeon).", "pydefect, finite-size charge corrections, 26 runs: 2 to 3 s each on 4 vCPUs (AMD EPYC), summing to 67 s.", "Its runs, timed or not, include those on the perfect crystal, and the semilocal search for the defect's structures."]}}